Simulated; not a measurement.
{"formula": "BaReH9", "space_group": "P6_3/mmc", "property": "Seebeck coefficient against doping and temperature", "of": {"carriers": "electrons"}, "method": {"name": "Boltzmann equation at a constant relaxation time, on HSE06's bands with spin–orbit coupling, as our own script fitted them to its levels and r²SCAN's", "program": "The DFT code and BoltzTraP2 26.3.1", "known_error": "In our only tests with gaps over 1 eV in r²SCAN, on three oxides and TiCoSb, whose gaps reach 2.2 eV, it fell short of all 14 measured coefficients, typically by a third. Our checks add no k-points between the lines that a note describes, so a value can occasionally be off by several times what they show, above all where many bands cross near an edge, as in a supercell."}, "notes": ["Each mass is that of one parabolic band with as many electrons and the same conductivity or Seebeck coefficient.", "The values without an axis are for grains of all orientations side by side.", "While one sign of carrier conducts, the coefficient depends on how the relaxation time changes with energy, and not on its length. The second set of values has scattering in proportion to the density of states, which in doped crystals missed measurements by more, nearly always falling short, and sometimes had the wrong sign.", "Doping only moves the Fermi level in the static crystal's bands, which is crude at 10²¹ per cm³. Phonon drag and polarons are left out, and whether the crystal can be so doped or so heated isn't calculated.", "The remaining notes are on the crystal's structure and ground state.", "The gap in r²SCAN is typically 20 to 30% too narrow, by our tests.", "With spin–orbit coupling a gap in r²SCAN is usually too narrow, so it needn't be nearer the real one than the gap without."], "caution": "Some of these results are doubtful; see the notes after them.", "values": {"net_doping_per_cm3": [1e+18, 1e+19, 1e+20, 1e+21], "seebeck_coefficient_microvolt_per_K": {"300 K": [-542, -346, -163, null], "600 K": [-642, -445, -253, -106], "900 K": [-706, -508, -314, -144]}, "seebeck_coefficient_with_scattering_by_density_of_states_microvolt_per_K": {"300 K": [-492, -296, -118, null], "600 K": [-579, -381, -190, -41], "900 K": [-633, -435, -241, -77]}, "seebeck_coefficient_by_axis_microvolt_per_K": {"a": {"300 K": [-536, -339, -156, -37], "600 K": [-624, -426, -233, -74], "900 K": [-675, -477, -281, -106]}, "c": {"300 K": [null, null, null, null], "600 K": [-655, -458, -267, null], "900 K": [-724, -526, -331, -161]}}, "conductivity_over_relaxation_time_1e18_per_ohm_m_s": {"300 K": [0.02, 0.2, 2.0, 17], "600 K": [0.019, 0.19, 1.9, 16], "900 K": [0.017, 0.17, 1.7, 15]}, "conductivity_over_relaxation_time_by_axis_1e18_per_ohm_m_s": {"a": {"300 K": [0.014, 0.14, 1.3, 8.9], "600 K": [0.012, 0.12, 1.1, 7.8], "900 K": [0.0094, 0.094, 0.91, 6.7]}, "c": {"300 K": [null, null, null, 33], "600 K": [0.034, 0.34, 3.4, 33], "900 K": [0.033, 0.33, 3.3, 32]}}, "fermi_level_above_the_conduction_band_bottom_eV": {"300 K": [-0.1, -0.04, 0.04, 0.21], "600 K": [-0.25, -0.13, 0.0, 0.19], "900 K": [-0.44, -0.26, -0.07, 0.16]}, "conductivity_mass_in_electron_masses": {"300 K": [1.4, 1.4, 1.4, 1.6], "600 K": [1.5, 1.5, 1.5, 1.7], "900 K": [1.6, 1.6, 1.7, 1.9]}, "seebeck_mass_in_electron_masses": {"300 K": [1.5, 1.5, 1.5, null], "600 K": [1.6, 1.6, 1.6, 1.9], "900 K": [1.7, 1.7, 1.8, 1.9]}, "highest_power_factor_over_relaxation_time_1e10_W_per_m_K2_s": {"300 K": null, "600 K": null, "900 K": 32}, "doping_at_that_power_factor_per_cm3": {"300 K": null, "600 K": null, "900 K": 1e+21}, "seebeck_coefficient_at_that_power_factor_microvolt_per_K": {"300 K": null, "600 K": null, "900 K": -144}, "gap_of_these_bands_eV": 4.75}, "structure": {"cell": {"a": 5.202, "c": 9.664}, "sites": [["Ba", "2a", 0, 0, 0], ["Re", "2c", "1/3", "2/3", 0.25], ["H", "6h", 0.1493, 0.2986, 0.25], ["H", "12k", 0.4672, 0.9344, 0.1262]], "relaxed_in": "r²SCAN", "starting_structure": "a calculated one from the Materials Project"}, "ground_state": {"method": "r²SCAN", "program": "dft", "energy_above_hull_meV_per_atom": 0, "magnetic_order": "none"}, "notes_on_the_results": {"notes": ["The bands are r²SCAN's, corrected by a fit to HSE06's own levels at 44 k-points. Near the edges the fit misses a point that is left out of it by about 1 meV, on average.", "The bands have a gap of 4.75 eV, against a gap of 4.07 eV in r²SCAN with spin–orbit coupling.", "Within 0.3 eV of their bottom, the conduction bands have minima at Γ (one valley).", "The sums count the calculated bands' states within 1.2 eV of the band edges, with BoltzTraP2's limit on the Fermi function's argument (fd._FD_XMAX) set to 60. For the second set, our script finds the mean squared velocity at each energy in bins of 0.005 meV, on up to eight randomly shifted k-meshes.", "BoltzTraP2 interpolated the bands from 144 k-points that symmetry leaves distinct, and misses further points near the edges by about 1 meV. The crystal's lattice planes lie up to 9.7 Å apart, so each k-point near a band edge was put on a line of 16 across the zone, at right angles to those planes. As a check, the sums were repeated with lines of half as many, and with a Fourier series that is smoother from one line to the next, each time with other random shifts. That changes the given tables of Seebeck coefficients and conductivities by 5% or less, with a coefficient's size taken as at least 86 μV/K and at most 500. Any that it changes by over 5%, or doesn't give, is null, as is an axis's coefficient wherever its conductivity is. So is any mass or power factor that rests on one, or itself changes by over 10%, or whose best doping isn't settled.", "The highest power factor is sought among the dopings of 10¹⁷ to 10²¹ per cm³ that give the coefficient the carriers' own sign, and leave the Fermi level within 0.5 eV of the gap. At 900 K it is still rising at one of those limits."]}, "run_times": {"this_property": ["r²SCAN+SOC single point with band energies, 4 runs (22 atoms, 75 k-points): from 6 s (bands at 5 k-points) to 13 s (bands at 49 k-points) on 16 vCPUs (AMD EPYC), summing to 37 s.", "Gaussian-process model of a hybrid's correction to the bands, 3 runs: 1 s each on 4 vCPUs (Intel Xeon), summing to 3 s.", "HSE06+SOC single point with band energies, 2 runs (22 atoms, 32 k-points, light settings): 1.8 min (bands at 16 k-points) and 2.0 min (bands at 20 k-points) on 16 vCPUs (AMD EPYC).", "r²SCAN+SOC single point with band energies (22 atoms, 75 k-points, bands at 92 k-points): 22 s on 16 vCPUs (Intel Xeon).", "BoltzTraP2, band interpolation and Boltzmann transport, 3 runs (22 atoms, 8 bands): from 13 s to 27 s (both of those: 144 irreducible k-points) on 4 vCPUs, summing to 62 s.", "BoltzTraP2, band interpolation and search for valleys (22 atoms, 8 bands, 58 irreducible k-points): 3 s on 4 vCPUs (AMD EPYC).", "Together these used 81 vCPU-minutes."]}}